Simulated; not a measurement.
{"formula": "CaVSi2O7", "space_group": "C2", "property": "infrared spectrum", "method": {"name": "r²SCAN+U (U = 1 eV on V), from the harmonic vibrations at Γ and the Born charges, with those charges from Berry phases, and with the electronic permittivity in HSE06", "program": "dft", "known_error": "In our tests of r²SCAN on 200 measured infrared and Raman lines of 41 crystals, half of the frequencies were within 1.6% and nine in ten within 7%, soft ones worst, but no intensity was compared with a measurement; none of those tests was on a magnet."}, "notes": ["In our tests HSE06's electronic permittivity was 5% below the measured one in MnO, and 7 to 25% below PBEsol+U's in four oxides.", "By symmetry, the optical modes are 14A + 16B, seen in both Raman and infrared spectra.", "Only a few kinds of bond are examined in naming a mode's motion, so it may also stretch others.", "The lines are at their harmonic, transverse frequencies. Stability away from Γ wasn't calculated. Intensities are areas, averaged over directions and for a mole of the formula as it's written. A relative one has the largest as 100. Brackets give the direction of the field that is absorbed. Only the main shares of the kinetic energy are given.", "The remaining notes are on the crystal's structure and ground state.", "r²SCAN+U can choose the wrong magnetic order, or give one to a crystal that really has none.", "A U can give moments to a compound with one d electron that really has none, as it does the metal SrVO₃, and VO₂, whose ions really pair."], "caution": "Some of these results are doubtful; see the notes after them.", "values": {"infrared_active_lines": 30, "strongest_line_cm-1": 955, "its_intensity_km_per_mol": 2418, "total_intensity_km_per_mol": 12786, "highest_polar_longitudinal_frequency_cm-1": 1123, "lines": [{"frequency_cm-1": 98, "symmetry": "B (⊥ b)", "relative_intensity": 6, "raman_active": true, "kinetic_energy": "Ca 80%"}, {"frequency_cm-1": 162, "symmetry": "B (⊥ b)", "relative_intensity": 0, "raman_active": true, "kinetic_energy": "O 83%", "motion": "bends Si₂O₇ groups"}, {"frequency_cm-1": 175, "symmetry": "A (∥ b)", "relative_intensity": 2, "raman_active": true, "kinetic_energy": "O 85%", "motion": "bends Si₂O₇ groups"}, {"frequency_cm-1": 201, "symmetry": "A (∥ b)", "relative_intensity": 1, "raman_active": true, "kinetic_energy": "O 69%, Ca 22%"}, {"frequency_cm-1": 214, "symmetry": "B (⊥ b)", "relative_intensity": 1, "raman_active": true, "kinetic_energy": "O 87%", "motion": "turns Si₂O₇ groups"}, {"frequency_cm-1": 237, "symmetry": "B (⊥ b)", "relative_intensity": 3, "raman_active": true, "kinetic_energy": "Ca 51%, O 38%"}, {"frequency_cm-1": 286, "symmetry": "A (∥ b)", "relative_intensity": 2, "raman_active": true, "kinetic_energy": "O 56%, V 21%", "motion": "bends Si₂O₇ groups"}, {"frequency_cm-1": 292, "symmetry": "B (⊥ b)", "relative_intensity": 41, "raman_active": true, "kinetic_energy": "V 50%, O 43%", "motion": "stretches V–O"}, {"frequency_cm-1": 305, "symmetry": "A (∥ b)", "relative_intensity": 0, "raman_active": true, "kinetic_energy": "O 69%, Ca 21%"}, {"frequency_cm-1": 318, "symmetry": "B (⊥ b)", "relative_intensity": 35, "raman_active": true, "kinetic_energy": "O 52%, V 33%"}, {"frequency_cm-1": 342, "symmetry": "A (∥ b)", "relative_intensity": 37, "raman_active": true, "kinetic_energy": "V 44%, O 41%", "motion": "stretches V–O"}, {"frequency_cm-1": 382, "symmetry": "B (⊥ b)", "relative_intensity": 34, "raman_active": true, "kinetic_energy": "O 75%, Si 21%", "motion": "bends Si₂O₇ groups"}, {"frequency_cm-1": 393, "symmetry": "B (⊥ b)", "relative_intensity": 2, "raman_active": true, "kinetic_energy": "O 63%, Si 18%", "motion": "bends Si₂O₇ groups"}, {"frequency_cm-1": 403, "symmetry": "A (∥ b)", "relative_intensity": 2, "raman_active": true, "kinetic_energy": "O 86%", "motion": "bends Si₂O₇ groups"}, {"frequency_cm-1": 420, "symmetry": "B (⊥ b)", "relative_intensity": 2, "raman_active": true, "kinetic_energy": "O 92%", "motion": "bends Si₂O₇ groups"}, {"frequency_cm-1": 455, "symmetry": "A (∥ b)", "relative_intensity": 2, "raman_active": true, "kinetic_energy": "O 87%", "motion": "bends Si₂O₇ groups"}, {"frequency_cm-1": 460, "symmetry": "B (⊥ b)", "relative_intensity": 12, "raman_active": true, "kinetic_energy": "O 52%, Si 18%, V 16%"}, {"frequency_cm-1": 472, "symmetry": "A (∥ b)", "relative_intensity": 4, "raman_active": true, "kinetic_energy": "O 63%, Si 34%", "motion": "bends Si₂O₇ groups"}, {"frequency_cm-1": 516, "symmetry": "B (⊥ b)", "relative_intensity": 0, "raman_active": true, "kinetic_energy": "O 60%, Si 26%", "motion": "bends Si₂O₇ groups"}, {"frequency_cm-1": 544, "symmetry": "A (∥ b)", "relative_intensity": 8, "raman_active": true, "kinetic_energy": "O 60%, Si 34%", "motion": "bends Si₂O₇ groups"}, {"frequency_cm-1": 576, "symmetry": "A (∥ b)", "relative_intensity": 1, "raman_active": true, "kinetic_energy": "O 84%, Si 15%", "motion": "bends Si₂O₇ groups"}, {"frequency_cm-1": 619, "symmetry": "B (⊥ b)", "relative_intensity": 32, "raman_active": true, "kinetic_energy": "O 63%, Si 20%, V 17%", "motion": "bends Si₂O₇ groups"}, {"frequency_cm-1": 677, "symmetry": "A (∥ b)", "relative_intensity": 4, "raman_active": true, "kinetic_energy": "Si 54%, O 45%", "motion": "stretches Si–O symmetrically"}, {"frequency_cm-1": 814, "symmetry": "B (⊥ b)", "relative_intensity": 87, "raman_active": true, "kinetic_energy": "O 76%, Si 24%", "motion": "stretches Si–O"}, {"frequency_cm-1": 846, "symmetry": "A (∥ b)", "relative_intensity": 72, "raman_active": true, "kinetic_energy": "O 66%, Si 34%", "motion": "stretches Si–O antisymmetrically"}, {"frequency_cm-1": 904, "symmetry": "B (⊥ b)", "relative_intensity": 1, "raman_active": true, "kinetic_energy": "O 74%, Si 25%", "motion": "stretches Si–O"}, {"frequency_cm-1": 955, "symmetry": "B (⊥ b)", "relative_intensity": 100, "raman_active": true, "kinetic_energy": "O 57%, Si 42%", "motion": "stretches Si–O antisymmetrically"}, {"frequency_cm-1": 960, "symmetry": "A (∥ b)", "relative_intensity": 22, "raman_active": true, "kinetic_energy": "O 73%, Si 27%", "motion": "stretches Si–O"}, {"frequency_cm-1": 988, "symmetry": "B (⊥ b)", "relative_intensity": 13, "raman_active": true, "kinetic_energy": "O 88%", "motion": "stretches Si–O antisymmetrically"}, {"frequency_cm-1": 989, "symmetry": "A (∥ b)", "relative_intensity": 0, "raman_active": true, "kinetic_energy": "O 72%, Si 28%", "motion": "stretches Si–O"}]}, "structure": {"cell": {"a": 6.645, "b": 8.261, "c": 4.558, "beta": 99.53}, "sites": [["Ca", "2a", 0, 0, 0], ["V", "2a", 0, 0.6038, 0], ["Si", "4c", 0.2161, 0.2763, 0.4245], ["O", "2b", 0, 0.1993, 0.5], ["O", "4c", 0.1256, 0.7858, 0.27], ["O", "4c", 0.1749, 0.4428, 0.2384], ["O", "4c", 0.2124, 0.6341, 0.7904]], "relaxed_in": "r²SCAN+U (U = 1 eV on V)", "starting_structure": "a calculated one from the Alexandria database"}, "ground_state": {"method": "r²SCAN+U", "program": "dft", "energy_above_hull_meV_per_atom": 56, "magnetic_order": "ferromagnetic"}, "notes_on_the_results": {"notes": ["The second strongest line, at 814 cm⁻¹, is 87% as strong as the strongest, so a small error could make them change places.", "The Born charges, as means over directions and each element's atoms, are 2.48 for Ca, 5.02 for V, 3.89 for Si and −2.18 for O. A line's dipole needn't follow from the mean Born charges, since their principal values run from 1.99 to 2.86 for Ca, from 2.94 to 4.50 for Si and from −4.00 to −1.14 for O."]}, "run_times": {"this_property": ["r²SCAN+U finite-difference Γ-point phonons with their ground state (11 atoms, 128 k-points, spin-polarised): 3.9 min on 16 vCPUs (AMD EPYC).", "r²SCAN+U single point with Berry-phase polarisation, 34 runs (11 atoms, 252 k-points, spin-polarised): 9 to 34 s each on 16 vCPUs, summing to 8.9 min.", "HSE06 single point (11 atoms, 36 k-points, spin-polarised): 68 s on 16 vCPUs (AMD EPYC).", "HSE06 DFPT permittivity and Born charges with their ground state (11 atoms, 36 k-points, further k-points of its own for the field's response, spin-polarised): 1.8 min on 16 vCPUs (AMD EPYC).", "Together these used 4.2 vCPU-hours."]}}